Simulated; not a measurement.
{"material": "amorphous SiO₂/largely crystalline HfO₂ with an oxide layer of 75% V and 25% Tc", "family": "dipole layers between amorphous silica and largely crystalline hafnia", "design": {"dopant": "Tc", "codopant": "V", "share": 75}, "added_cations_1e14_per_cm2": {"Tc": 1.81, "V": 5.44}, "method": "Learned potentials made this structure. NEP89 quenched the two films, and PET-MAD relaxed them, and then, with every mass set to 25 u, melted the middle of the stack at 5000 K, held it at 3200 K for 4.5 ps, cooled it to 1400 K in 9 ps and then to 100 K, and relaxed it. r²SCAN at 500 eV (PAW, Γ point, dipole correction) then relaxed it for up to 12 steps, towards 0.12 eV/Å. Atoms tagged 0 stayed where the potentials put them, and those tagged 2 moved as one body. The undoped stacks' and crystalline oxides' values were calculated beforehand in the DFT code, with the same PAW files. A threshold shift is the vacuum step of a blank, which is the same stack with a layer of HfO₂, less this stack's. In trials with Tc alone, no chain of bonds joined the silica to the hafnia in 8 of 11 cells. The shift of such a cell is that of two separate faces with the oxide between them, and not of a bonded gate stack.", "check_against_measurements": "This method missed its check: for six elements, differences between mean shifts were 0.32 V off, where 0.25 was allowed and predicting no change gives 0.44. That supports a large change's direction, and not its size. The other quantities are unchecked. No measured shift was compared for Tc. No measured shift was compared for V.", "limits": "There is no silicon channel, gate metal or fixed charge, and the layer was put at the interface by hand. The potentials have no explicit long-range electrostatics. PET-MAD's energies favour large dipoles more than r²SCAN's do, so it probably exaggerates differences between layers. The slab's free faces can set its gap. The melt's height is fixed by an assumed volume for each oxide, which the added thickness mostly repeats.", "note": "This is one small glass. Its step scatters from glass to glass by 0.6 to 1.2 V, depending on the layer, so only the mean of many is a prediction. A state's shares are as the DFT code divides it among the atoms, and another division would give other shares.", "zero_of_the_shifts": "The blank only adds HfO₂ to HfO₂, which should shift nothing, yet its vacuum step lies 0.26 ± 0.05 V from that of the stack with no layer, for an unknown cause. So the zero of these shifts is unsure by about that much, and those from the blank were mostly more negative than the measured ones. This layer's mean shift is negative from the blank and positive from the stack with no layer, so the calculation doesn't show which way it moves a threshold.", "r2SCAN": {"vacuum_step_hafnia_less_silica_eV": -1.219, "slab_gap_eV": 1.957, "highest_filled_state_shares": {"Si": 0.0, "O": 0.95, "Hf": 0.05, "V": 0.0, "Tc": 0.0}, "lowest_empty_state_shares": {"Si": 0.0, "O": 0.49, "Hf": 0.03, "V": 0.01, "Tc": 0.47}, "threshold_shift_V": -0.309, "largest_force_left_eV_per_angstrom": 0.101, "dopants": {"Tc": {"effective_coordination_number": 3.92, "oxygen_bond_angstrom": 1.713, "share_of_its_oxygens_on_Si": 0.0, "share_of_its_oxygens_on_Hf": 0.62}, "V": {"effective_coordination_number": 3.96, "oxygen_bond_angstrom": 1.733, "share_of_its_oxygens_on_Si": 0.17, "share_of_its_oxygens_on_Hf": 0.65}}, "Si_O_Si_bridges": 46, "oxygens_on_one_Si": 4, "O_O_bonds": 0}, "structure_from_the_learned_potentials": {"cell_angstrom": [10.5, 10.5, 31.0], "elements": "Si O O O O O O O O O Si O Si O O Si Si Si O O O O Si O O O O O Si O O Si O O O Si Si O O O O O O O O Si O Si O O Si Si Si O Si Si Si Si O O Si O O Si O O O Si O O Si O O O Hf Hf Hf O O Hf Hf O O O O Hf O O O Hf O O Hf O O O Hf O O Hf Hf Hf O Hf O O O O Hf O Hf O O O Hf Hf O O O O Hf O Hf O Hf O O O O Hf O O O O O O O Hf O O O O Hf Hf O V Tc O O O O Tc O O O O O V O V V V O O O O O O O V O O O O", "tags": "101111111000101100001001001001001111110001001000101111111000110011000111211211111111222211121212121221211221222221112122212122121222112111211222111111111111111111111111111111", "positions_angstrom": [[7.032, 4.378, 12.716], [1.604, 3.578, 8.819], [8.842, 1.539, 10.084], [1.249, 1.828, 10.875], [7.619, 5.776, 12.173], [7.951, 9.622, 9.896], [7.468, 0.442, 12.088], [7.593, 3.012, 12.084], [5.366, 10.176, 10.83], [5.848, 6.997, 9.182], [1.526, 3.075, 7.286], [8.261, 9.441, 5.555], [8.429, 1.696, 11.68], [1.726, 1.472, 7.221], [9.677, 7.572, 12.042], [0.58, 8.314, 11.633], [8.939, 3.014, 6.201], [4.393, 4.19, 7.228], [9.164, 0.213, 7.678], [5.529, 4.785, 6.17], [1.907, 7.835, 12.493], [5.599, 0.946, 6.384], [9.341, 0.075, 6.06], [10.059, 4.336, 20.814], [7.541, 5.536, 7.739], [2.897, 3.779, 6.623], [3.609, 2.921, 13.682], [0.413, 10.182, 5.799], [8.28, 0.438, 8.999], [0.937, 7.953, 10.081], [4.138, 5.215, 8.461], [7.196, 8.347, 6.187], [3.152, 3.71, 11.149], [7.064, 8.276, 11.815], [0.421, 9.904, 11.792], [0.701, 0.953, 12.135], [2.137, 8.632, 9.24], [5.464, 4.284, 12.401], [1.435, 9.415, 8.039], [3.192, 10.084, 6.15], [8.231, 4.339, 5.498], [9.77, 1.568, 12.567], [5.116, 2.912, 7.924], [6.744, 0.899, 8.713], [8.363, 6.805, 9.937], [7.1, 5.345, 6.18], [7.702, 2.66, 7.225], [7.386, 6.855, 8.683], [2.878, 9.632, 10.29], [7.171, 6.848, 5.5], [2.373, 2.713, 10.114], [4.268, 6.6, 9.267], [2.109, 2.449, 14.114], [7.331, 4.476, 14.343], [4.122, 0.081, 9.869], [8.191, 7.128, 11.515], [6.906, 9.75, 11.159], [1.708, 10.411, 6.782], [7.702, 8.119, 7.717], [9.097, 1.572, 5.409], [3.89, 4.077, 12.571], [5.841, 7.634, 16.652], [4.488, 10.1, 8.379], [6.295, 1.896, 7.522], [3.218, 7.622, 8.564], [1.735, 1.044, 13.393], [5.653, 8.899, 6.205], [4.717, 10.113, 6.77], [10.487, 3.394, 6.712], [3.565, 1.61, 9.785], [2.62, 6.46, 11.979], [3.745, 6.593, 10.808], [4.647, 5.862, 25.59], [0.998, 6.365, 21.918], [9.87, 6.57, 20.681], [6.086, 9.365, 24.064], [8.825, 3.134, 17.878], [1.137, 3.543, 13.396], [8.168, 5.82, 21.474], [7.906, 7.249, 17.716], [2.317, 7.905, 21.469], [9.801, 5.413, 14.026], [0.956, 2.376, 21.965], [9.356, 6.578, 18.767], [2.205, 5.864, 25.539], [0.836, 2.364, 24.058], [9.898, 9.364, 25.59], [4.971, 0.615, 23.772], [8.423, 6.802, 15.721], [5.122, 0.682, 21.162], [9.758, 4.113, 11.541], [10.22, 7.614, 23.776], [4.587, 7.512, 18.59], [4.972, 7.613, 23.777], [2.463, 4.29, 20.706], [10.221, 4.115, 23.774], [6.095, 0.498, 18.207], [2.205, 2.364, 25.532], [3.601, 9.857, 21.452], [8.752, 4.112, 25.167], [6.089, 2.364, 24.069], [8.092, 3.642, 21.406], [9.898, 5.863, 25.59], [6.829, 7.335, 21.323], [4.742, 1.42, 19.324], [4.971, 4.113, 23.776], [2.247, 0.612, 23.577], [1.529, 1.926, 19.704], [0.837, 5.865, 24.064], [2.206, 9.368, 25.537], [3.499, 4.111, 25.164], [7.456, 2.366, 25.546], [7.499, 4.109, 23.583], [7.799, 3.498, 19.491], [4.273, 3.952, 21.724], [8.315, 10.462, 21.397], [7.499, 0.619, 23.583], [4.675, 5.373, 17.624], [7.498, 7.614, 23.582], [4.646, 9.363, 25.588], [3.499, 0.612, 25.162], [0.288, 3.707, 18.439], [6.086, 5.862, 24.066], [6.046, 2.607, 21.921], [3.5, 7.612, 25.166], [7.456, 9.367, 25.537], [3.62, 2.028, 21.696], [2.249, 4.115, 23.578], [1.005, 9.468, 21.932], [8.751, 7.613, 25.166], [9.9, 2.362, 25.587], [10.22, 0.613, 23.772], [6.356, 9.389, 21.932], [10.239, 1.354, 17.442], [4.647, 2.361, 25.591], [8.826, 1.863, 21.683], [8.685, 8.318, 21.077], [2.018, 0.664, 21.29], [7.456, 5.865, 25.539], [6.554, 7.035, 19.302], [2.045, 9.997, 19.367], [2.249, 7.613, 23.582], [0.836, 9.364, 24.062], [8.752, 0.613, 25.167], [1.056, 7.654, 19.799], [1.053, 3.368, 20.455], [5.733, 8.927, 15.405], [7.901, 1.302, 17.669], [1.65, 5.121, 16.473], [5.048, 4.068, 19.86], [5.676, 2.748, 17.26], [4.614, 3.734, 18.188], [7.959, 9.254, 17.732], [6.951, 0.484, 20.115], [4.494, 8.609, 14.327], [1.288, 5.636, 11.514], [3.014, 3.271, 17.935], [0.205, 4.771, 12.611], [5.626, 5.727, 21.992], [1.479, 8.736, 18.476], [9.394, 0.044, 18.029], [8.606, 5.165, 15.348], [1.848, 2.474, 15.696], [7.926, 4.765, 17.004], [2.801, 7.998, 17.664], [3.838, 7.214, 20.377], [9.563, 0.102, 19.697], [0.101, 9.206, 17.529], [3.32, 5.523, 13.102], [1.013, 3.711, 16.749], [9.888, 3.784, 16.022], [7.169, 9.018, 14.561], [5.448, 10.454, 16.222], [5.168, 9.325, 18.763]]}, "structure_after_r2SCAN": {"cell_angstrom": [10.5, 10.5, 31.0], "elements": "Si O O O O O O O O O Si O Si O O Si Si Si O O O O Si O O O O O Si O O Si O O O Si Si O O O O O O O O Si O Si O O Si Si Si O Si Si Si Si O O Si O O Si O O O Si O O Si O O O Hf Hf Hf O O Hf Hf O O O O Hf O O O Hf O O Hf O O O Hf O O Hf Hf Hf O Hf O O O O Hf O Hf O O O Hf Hf O O O O Hf O Hf O Hf O O O O Hf O O O O O O O Hf O O O O Hf Hf O V Tc O O O O Tc O O O O O V O V V V O O O O O O O V O O O O", "tags": "101111111000101100001001001001001111110001001000101111111000110011000111211211111111222211121212121221211221222221112122212122121222112111211222111111111111111111111111111111", "positions_angstrom": [[7.017, 4.339, 12.646], [1.604, 3.578, 8.819], [8.867, 1.516, 10.077], [1.243, 1.758, 10.803], [7.636, 5.736, 12.14], [7.951, 9.615, 9.885], [7.488, 0.419, 12.082], [7.643, 2.994, 12.04], [5.371, 10.158, 10.832], [5.848, 6.997, 9.182], [1.526, 3.075, 7.286], [8.261, 9.441, 5.555], [8.462, 1.663, 11.669], [1.726, 1.472, 7.221], [9.682, 7.53, 12.036], [0.584, 8.261, 11.614], [8.939, 3.014, 6.201], [4.393, 4.19, 7.228], [9.164, 0.213, 7.678], [5.529, 4.785, 6.17], [1.906, 7.796, 12.49], [5.599, 0.946, 6.384], [9.341, 0.075, 6.06], [10.06, 3.962, 20.666], [7.541, 5.536, 7.739], [2.897, 3.779, 6.623], [3.676, 2.86, 13.606], [0.413, 10.182, 5.799], [8.28, 0.438, 8.999], [0.956, 7.909, 10.064], [4.138, 5.215, 8.461], [7.196, 8.347, 6.187], [3.123, 3.686, 11.112], [7.071, 8.251, 11.796], [0.398, 9.849, 11.739], [0.718, 0.887, 12.073], [2.142, 8.621, 9.23], [5.467, 4.253, 12.245], [1.435, 9.415, 8.039], [3.192, 10.084, 6.15], [8.231, 4.339, 5.498], [9.804, 1.515, 12.557], [5.116, 2.912, 7.924], [6.744, 0.899, 8.713], [8.376, 6.797, 9.924], [7.1, 5.345, 6.18], [7.702, 2.66, 7.225], [7.386, 6.855, 8.683], [2.882, 9.613, 10.288], [7.171, 6.848, 5.5], [2.366, 2.677, 10.081], [4.271, 6.598, 9.261], [2.178, 2.358, 14.005], [7.219, 4.365, 14.278], [4.127, 0.065, 9.871], [8.197, 7.104, 11.504], [6.913, 9.732, 11.15], [1.708, 10.411, 6.782], [7.702, 8.119, 7.717], [9.097, 1.572, 5.409], [3.905, 4.038, 12.504], [5.893, 7.31, 16.431], [4.488, 10.1, 8.379], [6.295, 1.896, 7.522], [3.233, 7.625, 8.552], [1.808, 0.956, 13.282], [5.653, 8.899, 6.205], [4.717, 10.113, 6.77], [10.487, 3.394, 6.712], [3.576, 1.592, 9.774], [2.623, 6.423, 11.974], [3.74, 6.573, 10.8], [4.636, 5.477, 25.402], [0.99, 5.996, 21.724], [9.862, 6.203, 20.507], [6.074, 8.98, 23.875], [8.838, 2.791, 17.69], [1.212, 3.459, 13.298], [8.151, 5.446, 21.278], [7.906, 6.968, 17.603], [2.301, 7.546, 21.27], [9.713, 5.132, 13.861], [0.956, 2.004, 21.786], [9.348, 6.221, 18.598], [2.194, 5.479, 25.351], [0.824, 1.979, 23.87], [9.886, 8.978, 25.402], [4.96, 0.23, 23.584], [8.513, 6.537, 15.662], [5.104, 0.288, 20.991], [9.85, 3.952, 11.341], [10.208, 7.229, 23.587], [4.554, 7.172, 18.37], [4.961, 7.228, 23.588], [2.477, 3.917, 20.537], [10.21, 3.73, 23.586], [6.086, 0.155, 18.043], [2.194, 1.979, 25.343], [3.575, 9.47, 21.262], [8.74, 3.727, 24.979], [6.077, 1.978, 23.88], [8.097, 3.258, 21.234], [9.886, 5.478, 25.402], [6.81, 6.956, 21.138], [4.716, 1.021, 19.175], [4.96, 3.727, 23.588], [2.236, 0.226, 23.388], [1.489, 1.565, 19.519], [0.825, 5.48, 23.876], [2.194, 8.982, 25.348], [3.488, 3.726, 24.976], [7.445, 1.981, 25.358], [7.488, 3.724, 23.395], [7.834, 3.113, 19.314], [4.277, 3.557, 21.542], [8.31, 10.081, 21.204], [7.488, 0.234, 23.395], [4.681, 5.068, 17.386], [7.487, 7.228, 23.394], [4.635, 8.978, 25.399], [3.488, 0.227, 24.973], [0.281, 3.418, 18.294], [6.074, 5.477, 23.878], [6.039, 2.244, 21.728], [3.489, 7.227, 24.977], [7.444, 8.982, 25.348], [3.614, 1.644, 21.524], [2.238, 3.73, 23.389], [0.982, 9.099, 21.735], [8.739, 7.228, 24.978], [9.888, 1.977, 25.399], [10.208, 0.228, 23.584], [6.337, 9.004, 21.743], [10.238, 1.051, 17.286], [4.635, 1.976, 25.402], [8.821, 1.485, 21.521], [8.67, 7.943, 20.89], [2.001, 0.296, 21.092], [7.445, 5.48, 25.35], [6.515, 6.685, 19.12], [2.025, 9.653, 19.179], [2.237, 7.228, 23.393], [0.825, 8.979, 23.874], [8.74, 0.228, 24.978], [1.041, 7.31, 19.6], [1.053, 3.009, 20.29], [5.875, 8.629, 15.213], [7.9, 0.971, 17.482], [1.623, 4.964, 16.43], [5.059, 3.714, 19.649], [5.607, 2.383, 17.095], [4.597, 3.449, 17.984], [7.93, 8.962, 17.613], [6.942, 0.11, 19.937], [4.747, 8.311, 14.024], [1.28, 5.616, 11.508], [2.98, 3.02, 17.82], [0.206, 4.618, 12.484], [5.599, 5.348, 21.8], [1.456, 8.398, 18.28], [9.39, -0.272, 17.854], [8.586, 4.907, 15.262], [1.909, 2.33, 15.587], [7.876, 4.414, 16.849], [2.773, 7.68, 17.456], [3.816, 6.871, 20.152], [9.564, -0.248, 19.528], [0.064, 8.872, 17.342], [3.336, 5.468, 13.073], [1.02, 3.523, 16.635], [9.905, 3.555, 15.874], [7.379, 8.774, 14.51], [5.474, 10.123, 16.029], [5.159, 8.967, 18.539]]}, "run_times": ["melt and quench of 2 cells with the learned potential PET-MAD, 64 runs (174 atoms): 2,580 to 5,944 s each on 4 vCPUs (AMD EPYC, Intel Xeon).", "r²SCAN relaxation, 127 runs (174 atoms): 127 to 1,290 s each on 16 vCPUs (AMD EPYC, Intel Xeon).", "HSE06 single point, 4 runs (174 atoms): 1,443 to 2,003 s each on 16 vCPUs (Intel Xeon)."]}